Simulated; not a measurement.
{"material": "amorphous SiO₂/largely crystalline HfO₂ with an oxide layer of Lu", "family": "dipole layers between amorphous silica and largely crystalline hafnia", "design": {"dopant": "Lu", "codopant": null, "share": 50}, "added_cations_1e14_per_cm2": {"Lu": 7.26}, "method": "Learned potentials made this structure. NEP89 quenched the two films, and PET-MAD relaxed them, and then, with every mass set to 25 u, melted the middle of the stack at 5000 K, held it at 3200 K for 4.5 ps, cooled it to 1400 K in 9 ps and then to 100 K, and relaxed it. r²SCAN at 500 eV (PAW, Γ point, dipole correction) then relaxed it for up to 12 steps, towards 0.12 eV/Å. Atoms tagged 0 stayed where the potentials put them, and those tagged 2 moved as one body. The undoped stacks' and crystalline oxides' values were calculated beforehand in the DFT code, with the same PAW files. A threshold shift is the vacuum step of a blank, which is the same stack with a layer of HfO₂, less this stack's.", "check_against_measurements": "This method missed its check: for six elements, differences between mean shifts were 0.32 V off, where 0.25 was allowed and predicting no change gives 0.44. That supports a large change's direction, and not its size. The other quantities are unchecked. No measured shift was compared for Lu.", "limits": "There is no silicon channel, gate metal or fixed charge, and the layer was put at the interface by hand. The potentials have no explicit long-range electrostatics. PET-MAD's energies favour large dipoles more than r²SCAN's do, so it probably exaggerates differences between layers. The slab's free faces can set its gap. The melt's height is fixed by an assumed volume for each oxide, which the added thickness mostly repeats.", "note": "This is one small glass. Its step scatters from glass to glass by 0.6 to 1.2 V, depending on the layer, so only the mean of many is a prediction. A state's shares are as the DFT code divides it among the atoms, and another division would give other shares.", "zero_of_the_shifts": "The blank only adds HfO₂ to HfO₂, which should shift nothing, yet its vacuum step lies 0.26 ± 0.05 V from that of the stack with no layer, for an unknown cause. So the zero of these shifts is unsure by about that much, and those from the blank were mostly more negative than the measured ones. This layer's mean shift is negative from the blank and positive from the stack with no layer, so the calculation doesn't show which way it moves a threshold.", "threshold_shift_of_all_cells_V": {"mean": -0.252, "standard_error": 0.076, "cells": 128, "mean_from_the_stack_with_no_layer": 0.013}, "r2SCAN": {"vacuum_step_hafnia_less_silica_eV": -0.584, "slab_gap_eV": 3.741, "highest_filled_state_shares": {"Si": 0.0, "O": 0.88, "Hf": 0.02, "Lu": 0.1}, "lowest_empty_state_shares": {"Si": 0.0, "O": 0.39, "Hf": 0.61, "Lu": 0.0}, "threshold_shift_V": -1.043, "largest_force_left_eV_per_angstrom": 0.074, "dopants": {"Lu": {"effective_coordination_number": 5.58, "oxygen_bond_angstrom": 2.234, "share_of_its_oxygens_on_Si": 0.37, "share_of_its_oxygens_on_Hf": 0.57}}, "Si_O_Si_bridges": 43, "oxygens_on_one_Si": 9, "O_O_bonds": 0}, "structure_from_the_learned_potentials": {"cell_angstrom": [10.5, 10.5, 29.0], "elements": "Si Si O O Si O O Si O Si Si Si O O O O Si Si O O O O Si O O O O O Si O Si O O O O O Si O Si O Si O O O O O O O O O Si O Si Si Si Si O Si O O O O O Si Si O O O O O O Si O O O O O O Hf O O O O O Hf O O Hf O Hf O O Hf O O O Hf Hf O Hf Hf O O Hf O O O O Hf Hf O Hf Hf Hf O O O O Hf O O O O O O O Hf O Hf Hf O O Hf O O O O Hf Hf Hf O Hf O O O O Lu O Lu O Lu Lu O O O O Lu O O Lu O O Lu Lu", "tags": "10011110111001011101001010100101101010011100011111101000111000010011101011221221211222222111112112122221121222212121111222111111212221212121112211111111111111111111", "positions_angstrom": [[9.493, 3.2, 10.239], [10.06, 7.42, 6.339], [2.42, 7.739, 7.477], [3.946, 7.845, 9.692], [2.764, 0.389, 12.06], [0.273, 3.408, 9.305], [6.191, 6.179, 9.623], [6.4, 3.985, 6.885], [6.055, 1.264, 11.187], [4.0, 4.414, 11.696], [10.359, 10.163, 13.24], [7.18, 6.887, 6.033], [9.618, 8.591, 7.391], [3.618, 1.717, 12.391], [2.889, 2.609, 8.401], [0.459, 9.361, 9.652], [9.907, 3.939, 13.075], [7.038, 4.801, 9.552], [6.654, 5.325, 5.943], [9.974, 5.498, 12.476], [2.307, 5.9, 5.682], [6.117, 7.909, 5.302], [5.103, 7.059, 10.592], [0.992, 3.598, 6.876], [3.866, 4.064, 10.113], [8.722, 7.001, 5.473], [9.44, 7.428, 10.708], [6.251, 1.048, 8.449], [8.091, 9.01, 7.756], [9.128, 4.575, 16.402], [3.432, 8.661, 8.328], [2.13, 0.637, 10.589], [9.863, 0.865, 14.162], [0.709, 1.144, 8.323], [6.311, 3.451, 10.036], [4.889, 4.062, 7.455], [8.893, 6.115, 11.45], [2.571, 5.163, 8.156], [4.986, 8.916, 5.927], [1.499, 10.343, 12.943], [1.484, 0.047, 9.238], [3.907, 9.791, 12.294], [0.806, 8.001, 5.435], [0.138, 6.085, 7.1], [6.625, 2.439, 6.304], [5.553, 8.906, 14.349], [8.397, 2.065, 9.83], [7.425, 6.078, 11.986], [10.01, 3.003, 11.734], [8.645, 4.782, 10.23], [4.705, 8.546, 12.985], [2.778, 10.134, 8.32], [9.533, 9.04, 10.392], [1.266, 2.675, 8.21], [3.678, 4.028, 8.522], [6.469, 0.862, 6.824], [4.587, 5.917, 11.589], [5.256, 1.878, 12.548], [10.384, 1.445, 17.246], [7.447, 4.266, 8.084], [7.717, 10.283, 6.768], [4.834, 8.659, 7.533], [3.55, 8.438, 5.24], [6.735, 1.867, 9.845], [1.484, 5.181, 6.93], [7.299, 7.582, 7.518], [2.772, 4.415, 12.667], [8.274, 9.384, 9.365], [9.57, 9.859, 11.806], [5.354, 0.035, 5.9], [9.067, 9.766, 18.35], [2.321, 7.546, 5.862], [9.452, 7.786, 16.727], [1.382, 6.157, 18.136], [3.56, 4.382, 23.708], [6.005, 7.876, 23.756], [9.793, 0.98, 20.001], [6.325, 6.124, 21.944], [7.442, 0.876, 22.224], [6.569, 7.895, 19.979], [3.604, 6.121, 21.748], [0.417, 3.73, 14.277], [1.063, 6.585, 14.943], [8.859, 9.624, 21.747], [7.443, 4.375, 22.23], [8.813, 7.876, 23.705], [3.559, 0.877, 23.699], [2.194, 7.873, 22.226], [6.0, 0.871, 23.749], [2.829, 4.573, 18.226], [9.5, 3.235, 18.93], [3.429, 7.61, 16.249], [0.192, 9.676, 19.851], [1.743, 7.85, 20.165], [8.807, 0.878, 23.7], [6.729, 8.796, 17.081], [5.685, 5.942, 19.66], [10.107, 6.124, 23.333], [1.18, 9.344, 18.129], [2.194, 4.375, 22.23], [4.858, 9.622, 23.328], [6.324, 2.626, 21.942], [1.079, 9.624, 21.946], [9.625, 6.308, 15.471], [4.328, 1.009, 19.829], [6.004, 4.371, 23.76], [7.106, 4.538, 20.077], [8.852, 2.629, 21.748], [4.856, 6.122, 23.336], [2.19, 0.876, 22.228], [3.603, 2.632, 21.749], [0.332, 6.316, 19.855], [7.445, 7.874, 22.23], [5.441, 2.205, 18.732], [1.075, 6.123, 21.939], [7.173, 2.719, 17.799], [3.921, 6.41, 18.826], [6.678, 6.118, 17.898], [0.718, 2.485, 19.716], [8.811, 4.382, 23.706], [3.607, 9.622, 21.743], [1.074, 2.624, 21.938], [8.433, 3.653, 13.738], [7.727, 6.503, 14.847], [3.985, 9.246, 18.579], [1.445, 4.43, 20.133], [5.234, 9.819, 19.97], [9.648, 7.984, 19.994], [10.106, 9.623, 23.335], [8.13, 4.501, 18.206], [0.755, 7.872, 23.756], [0.75, 0.876, 23.757], [4.856, 2.624, 23.335], [1.918, 10.201, 15.939], [0.754, 4.372, 23.756], [4.696, 4.045, 19.007], [3.563, 7.875, 23.698], [8.139, 7.942, 18.325], [10.105, 2.625, 23.333], [2.656, 7.81, 18.059], [6.831, 0.668, 19.6], [8.597, 1.271, 18.336], [6.33, 9.623, 21.936], [8.853, 6.126, 21.747], [5.286, 3.553, 12.416], [4.811, 1.191, 17.142], [9.544, 2.524, 15.477], [5.865, 1.36, 13.914], [2.704, 0.564, 17.776], [3.499, 7.561, 13.44], [2.893, 5.413, 14.538], [6.18, 0.165, 15.698], [9.177, 6.069, 18.744], [5.074, 5.559, 14.755], [2.97, 4.428, 16.377], [10.363, 8.88, 14.243], [5.729, 7.23, 15.88], [8.121, 0.774, 16.299], [2.178, 2.628, 18.34], [6.728, 5.001, 13.65], [5.653, 8.12, 11.692], [1.753, 0.713, 20.107], [2.05, 8.501, 14.67], [10.212, 9.943, 16.323]]}, "structure_after_r2SCAN": {"cell_angstrom": [10.5, 10.5, 29.0], "elements": "Si Si O O Si O O Si O Si Si Si O O O O Si Si O O O O Si O O O O O Si O Si O O O O O Si O Si O Si O O O O O O O O O Si O Si Si Si Si O Si O O O O O Si Si O O O O O O Si O O O O O O Hf O O O O O Hf O O Hf O Hf O O Hf O O O Hf Hf O Hf Hf O O Hf O O O O Hf Hf O Hf Hf Hf O O O O Hf O O O O O O O Hf O Hf Hf O O Hf O O O O Hf Hf Hf O Hf O O O O Lu O Lu O Lu Lu O O O O Lu O O Lu O O Lu Lu", "tags": "10011110111001011101001010100101101010011100011111101000111000010011101011221221211222222111112112122221121222212121111222111111212221212121112211111111111111111111", "positions_angstrom": [[9.474, 3.207, 10.205], [10.06, 7.42, 6.339], [2.42, 7.739, 7.477], [3.902, 7.802, 9.668], [2.616, 0.442, 11.999], [0.27, 3.406, 9.293], [6.114, 6.18, 9.534], [6.4, 3.985, 6.885], [5.947, 1.284, 11.138], [3.911, 4.426, 11.668], [10.171, 10.302, 13.122], [7.18, 6.887, 6.033], [9.618, 8.591, 7.391], [3.498, 1.718, 12.421], [2.889, 2.609, 8.401], [0.465, 9.348, 9.623], [9.769, 3.984, 13.015], [7.027, 4.832, 9.55], [6.654, 5.325, 5.943], [9.923, 5.521, 12.392], [2.307, 5.9, 5.682], [6.117, 7.909, 5.302], [5.07, 7.036, 10.563], [0.992, 3.598, 6.876], [3.874, 4.075, 10.091], [8.722, 7.001, 5.473], [9.45, 7.471, 10.652], [6.251, 1.048, 8.449], [8.091, 9.01, 7.756], [8.698, 4.55, 16.226], [3.432, 8.661, 8.328], [2.013, 0.764, 10.541], [9.664, 1.025, 13.996], [0.709, 1.144, 8.323], [6.322, 3.482, 10.06], [4.889, 4.062, 7.455], [8.884, 6.141, 11.344], [2.571, 5.163, 8.156], [4.986, 8.916, 5.927], [1.339, 10.406, 12.869], [1.469, 0.049, 9.217], [3.724, 9.795, 12.037], [0.806, 8.001, 5.435], [0.138, 6.085, 7.1], [6.625, 2.439, 6.304], [5.175, 8.971, 14.251], [8.37, 2.073, 9.809], [7.379, 6.096, 11.772], [9.961, 3.018, 11.707], [8.675, 4.806, 10.142], [4.451, 8.574, 12.838], [2.778, 10.134, 8.32], [9.518, 9.075, 10.335], [1.266, 2.675, 8.21], [3.678, 4.028, 8.522], [6.469, 0.862, 6.824], [4.629, 5.879, 11.596], [5.14, 1.879, 12.494], [10.08, 1.475, 17.263], [7.447, 4.266, 8.084], [7.717, 10.283, 6.768], [4.834, 8.659, 7.533], [3.55, 8.438, 5.24], [6.708, 1.889, 9.842], [1.484, 5.181, 6.93], [7.299, 7.582, 7.518], [2.594, 4.467, 12.504], [8.248, 9.41, 9.336], [9.461, 9.996, 11.665], [5.354, 0.035, 5.9], [8.556, 9.789, 18.178], [2.321, 7.546, 5.862], [9.025, 7.859, 16.559], [0.853, 6.149, 17.806], [2.925, 4.366, 23.413], [5.37, 7.861, 23.461], [9.297, 0.991, 19.829], [5.69, 6.109, 21.649], [6.807, 0.861, 21.929], [6.068, 7.893, 19.738], [2.969, 6.106, 21.453], [0.225, 3.784, 14.266], [0.686, 6.664, 14.78], [8.224, 9.608, 21.452], [6.807, 4.36, 21.935], [8.178, 7.861, 23.41], [2.924, 0.862, 23.404], [1.558, 7.858, 21.93], [5.365, 0.856, 23.454], [2.352, 4.598, 18.005], [8.927, 3.241, 18.71], [3.038, 7.544, 15.997], [-0.344, 9.668, 19.602], [1.209, 7.813, 19.865], [8.171, 0.863, 23.405], [6.25, 8.876, 16.952], [5.138, 5.945, 19.411], [9.472, 6.108, 23.038], [0.654, 9.311, 17.887], [1.558, 4.36, 21.935], [4.223, 9.607, 23.032], [5.689, 2.611, 21.646], [0.444, 9.609, 21.651], [9.299, 6.317, 15.404], [3.836, 0.974, 19.619], [5.369, 4.356, 23.464], [6.551, 4.523, 19.794], [8.217, 2.614, 21.452], [4.22, 6.107, 23.04], [1.555, 0.861, 21.933], [2.968, 2.617, 21.454], [-0.184, 6.286, 19.548], [6.81, 7.858, 21.934], [4.931, 2.24, 18.581], [0.439, 6.108, 21.644], [6.632, 2.698, 17.573], [3.387, 6.441, 18.593], [6.157, 6.144, 17.646], [0.215, 2.445, 19.319], [8.176, 4.366, 23.41], [2.971, 9.606, 21.448], [0.438, 2.609, 21.643], [8.25, 3.769, 13.575], [7.461, 6.576, 14.69], [3.451, 9.222, 18.336], [0.886, 4.411, 19.809], [4.749, 9.79, 19.672], [9.133, 7.95, 19.754], [9.47, 9.608, 23.04], [7.568, 4.492, 17.946], [0.12, 7.857, 23.46], [0.114, 0.861, 23.462], [4.22, 2.609, 23.039], [1.566, 10.158, 15.78], [0.118, 4.357, 23.461], [4.188, 4.092, 18.83], [2.927, 7.86, 23.403], [7.675, 7.948, 18.137], [9.469, 2.61, 23.037], [2.129, 7.81, 17.767], [6.352, 0.718, 19.437], [8.073, 1.288, 18.21], [5.694, 9.608, 21.641], [8.217, 6.111, 21.452], [5.149, 3.54, 12.388], [4.385, 1.168, 16.994], [9.276, 2.572, 15.406], [5.764, 1.357, 13.838], [2.256, 0.553, 17.613], [3.207, 7.598, 13.197], [2.58, 5.477, 14.388], [5.845, 0.195, 15.624], [8.653, 6.053, 18.459], [4.787, 5.602, 14.554], [2.66, 4.461, 16.181], [10.063, 9.012, 14.089], [5.279, 7.255, 15.748], [7.851, 0.832, 16.14], [1.839, 2.641, 18.106], [6.504, 5.127, 13.46], [5.542, 8.128, 11.67], [1.242, 0.681, 19.786], [1.725, 8.536, 14.45], [9.819, 9.953, 16.181]]}, "run_times": ["melt and quench of 2 cells with the learned potential PET-MAD, 64 runs (164 atoms): 2,737 to 4,659 s each on 4 vCPUs (AMD EPYC, Intel Xeon).", "r²SCAN relaxation, 128 runs (164 atoms): 130 to 1,307 s each on 16 vCPUs (AMD EPYC, Intel Xeon).", "HSE06 single point, 4 runs (164 atoms): 473 to 563 s each on 16 vCPUs (AMD EPYC)."]}